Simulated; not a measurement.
{"formula": "RbTlCuCl5", "space_group": "C2/c", "property": "electric field gradients and quadrupole couplings", "method": {"name": "r²SCAN+U+rVV10 (U = 3 eV on Cu)", "program": "dft", "known_error": "In our tests on 74 crystals, none a known magnet or with a U, 83 quadrupole couplings lay typically 10% from the measured ones, but small ones can be far off, and in four salts with nearly degenerate d orbitals Fe's Mössbauer splittings were mostly 1.6 to 3 times too large."}, "notes": ["The gradients are for atoms at rest. Vzz is the tensor's principal value of largest size. A coupling is the size of eQVzz/h, for the isotope's tabulated quadrupole moment Q (Stone, IAEA, INDC(NDS)-0833, 2021). A site's number counts its element's sites in the structure's order.", "Spin–orbit coupling is left out, which can move the gradients at and beside Tl. In our tests it moved some heavy elements' by next to nothing, and Bi's in Bi₂Se₃ by over half.", "We haven't compared a gradient at Tl with measurement, so the known error doesn't cover it."], "caution": "Some of these results are doubtful; see the notes after them.", "values": {"sites": {"Rb": {"Vzz_1e21_V_per_m2": 4.94, "asymmetry": 0.11, "isotope": "87Rb", "quadrupole_coupling_size_MHz": 16.0, "highest_NQR_line_MHz": 7.99}, "Tl": {"Vzz_1e21_V_per_m2": -3.2, "asymmetry": 0.9}, "Cu": {"Vzz_1e21_V_per_m2": -0.63, "asymmetry": 0.38, "Vzz_axis": "at 66° to its shortest bond (to Cl)", "isotope": "63Cu", "quadrupole_coupling_size_MHz": 3.36, "highest_NQR_line_MHz": 1.72}, "Cl1": {"Vzz_1e21_V_per_m2": 16.5, "asymmetry": 0.45, "isotope": "35Cl", "quadrupole_coupling_size_MHz": 32.7, "highest_NQR_line_MHz": 16.9}, "Cl2": {"Vzz_1e21_V_per_m2": 13.8, "asymmetry": 0.48, "isotope": "35Cl", "quadrupole_coupling_size_MHz": 27.2, "highest_NQR_line_MHz": 14.1}, "Cl3": {"Vzz_1e21_V_per_m2": 15.8, "asymmetry": 0.31, "isotope": "35Cl", "quadrupole_coupling_size_MHz": 31.3, "highest_NQR_line_MHz": 15.9}}}, "structure": {"cell": {"a": 8.564, "b": 11.553, "c": 9.706, "beta": 111.96}, "sites": [["Rb", "4e", 0, 0.3567, 0.25], ["Tl", "4a", 0, 0, 0], ["Cu", "4e", 0, 0.694, 0.25], ["Cl", "4e", 0, 0.0814, 0.25], ["Cl", "8f", 0.1093, 0.2075, 0.6033], ["Cl", "8f", 0.1917, 0.4212, 0.9364]], "relaxed_in": "r²SCAN+U+rVV10 (U = 3 eV on Cu)", "starting_structure": "a calculated one from the Alexandria database"}, "ground_state": {"method": "r²SCAN+U+rVV10", "program": "dft", "energy_above_hull_meV_per_atom": 49, "magnetic_order": "none"}, "notes_on_the_results": {"notes": ["By Löwdin's projections, Cu's d orbitals hold 9.83 electrons, and dxy + dx²−y² − (dxz + dyz)/2 − dz² is +0.01, with z along the axis of Vzz. These counts move charge from anions to cations, so they compare only between sites with like neighbours, and to about 0.03 electron. A positive imbalance makes Vzz more positive, but uneven p orbitals, which aren't counted, often outweigh it.", "Where the asymmetry is near 1, Vzz's sign and axis say little.", "The remaining notes are on the crystal's structure and ground state.", "r²SCAN+U+rVV10 puts Cu's and Ag's filled d levels too high, so such a compound's gap is typically 1 to 2 eV too narrow, and can close."]}, "run_times": {"this_property": ["r²SCAN+U+rVV10 single point with electric field gradients (16 atoms, 100 k-points): 26 s on 16 vCPUs (Intel Xeon).", "r²SCAN+U+rVV10 single point (16 atoms, 100 k-points): 21 s on 16 vCPUs (Intel Xeon).", "Together these used 13 vCPU-minutes."]}}